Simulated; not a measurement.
{"formula": "AgCoSe2", "space_group": "R3m", "property": "band gap", "method": {"name": "HSE06, without phonons or spin–orbit coupling, but for the values that name the coupling", "program": "dft", "known_error": "In our tests on eight compounds of Cr, Fe, Co or Ni without moments, HSE06's gap was always wider than the measured one, by 0.5 to 2.3 eV, about as much as it lay above plain r²SCAN's."}, "notes": ["If this gap lies between the filled and the empty d levels of Co, HSE06 may overstate it, since in pyrite it sets such levels over 1 eV farther apart than GW does (Zhang and Jiang, 2021, Front. Chem. 9, 747972).", "HSE06's band edges were sought on its k-mesh, at points where the ground state's bands lie at or near their edges, and where its own levels pointed to a narrower gap. So a place that symmetry doesn't fix is usually taken from those bands, and is only rough.", "The change that spin–orbit coupling makes to the gap is from HSE06 made self-consistent with it.", "Coordinates of k are in the reciprocal axes of the conventional cell."], "structure": {"cell": {"a": 3.56, "c": 20.753}, "sites": [["Ag", "3a", 0, 0, 0], ["Co", "3a", 0, 0, 0.1534], ["Se", "3a", 0, 0, 0.426], ["Se", "3a", 0, 0, 0.8777]], "relaxed_in": "r²SCAN", "starting_structure": "a calculated one from the Alexandria database"}, "values": {"band_gap_eV": 0.75, "gap_type": "indirect", "valence_top_at": "Γ", "conduction_bottom_at": "near k = (0.3, 0, 0.85)", "least_direct_gap_eV": 1.6, "least_direct_gap_at": "near k = (0.27, 0, 0.7)", "band_gap_with_spin_orbit_eV": 0.57, "least_direct_gap_with_spin_orbit_eV": 1.55}, "ground_state": {"method": "r²SCAN", "program": "dft", "energy_above_hull_meV_per_atom": 36, "band_gap_eV": 0.24, "magnetic_order": "none"}, "run_times": {"this_property": ["HSE06 single point with band energies (4 atoms, 256 k-points, bands at 3 k-points): 24 s on 16 vCPUs (Intel Xeon).", "HSE06 single point (4 atoms, 256 k-points): 19 s on 16 vCPUs (Intel Xeon).", "r²SCAN+SOC single point with band energies (4 atoms, 196 k-points, with a search for the band edges over many further k-points): 56 s on 4 vCPUs (Intel Xeon).", "HSE06+SOC single point with band energies (4 atoms, 256 k-points, bands at 3 k-points): 6.6 min on 16 vCPUs (Intel Xeon).", "Together these used 2.0 vCPU-hours."]}}